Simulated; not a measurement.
{"formula": "Li2MoF6", "space_group": "P4_2/mnm", "property": "relaxed structure and formation energy", "method": {"name": "r²SCAN+U (U = 2.7 eV on Mo)", "program": "dft", "known_error": "On oxides and halides with a U in our tests, it missed measured formation enthalpies by 0.03 eV per atom and volumes by 1% on average. Its competing phases and elements may have used one too. Put on one zero, their energies agreed within 0.13 meV per atom in nine of ten, but about one magnetic run in fifty ended in another state."}, "notes": ["A learned potential took the relaxation's first steps, and DFT finished it. No distortion of lower symmetry was looked for, except any that an order of spins or orbitals brings, so the crystal may be unstable against one.", "The hull is built from a list of measured and predicted phases of these elements, in the same method. Most of those were relaxed by a learned potential and then loosely by DFT, which in a few left the potential's cell as it was.", "The energies of the metals with a U, and of O₂, F₂ and Cl₂, each have a shift that is fitted to measured formation enthalpies.", "In our tests on fluorides of Cr and Co, the method favoured the metal's higher valence by about 0.2 eV per metal atom, which bears on the energy above the hull.", "A label such as F1 counts that element's sites, in the structure's order.", "The formation energy is relative to bcc Li, Mo's fitted energy and F₂'s fitted energy.", "Our list of phases has no other structure of this formula, so none was compared.", "The gap in r²SCAN+U may be too narrow, but a U on Mo or W can also open a gap in a crystal that is really a metal.", "r²SCAN+U can choose the wrong magnetic order, or give one to a crystal that really has none."], "caution": "Some of these results are doubtful; see the notes after them.", "values": {"formation_energy_eV_per_atom": -2.978, "energy_above_hull_meV_per_atom": 0, "band_gap_eV": 1.8, "gap_is_direct": false, "least_direct_gap_eV": 1.93, "density_g_per_cm3": 3.74, "volume_Å3_per_atom": 11.05, "magnetic_order": "ferromagnetic", "kind_of_order_is_decided_in_this_method": false, "net_moment_μB_per_formula_unit": 2.0, "dimensions_of_bonding": 3, "is_polar": false, "nearest_neighbours_Å": {"Mo–F": 1.95, "Li–F": 2.0}, "neighbours": {"Li": "6 F (2 at 2.00, 2 at 2.02 and 2 at 2.04 Å) [LiF₆ octahedron, angles 78 to 100°]", "Mo": "6 F (2 at 1.95 and 4 at 1.98 Å) [MoF₆ octahedron, angles 81 to 99°]", "F1": "1 Mo at 1.95 Å and 2 Li at 2.02 Å", "F2": "1 Mo at 1.98 Å and 2 Li at 2.00 and 2.04 Å"}, "shortest_distances_of_other_pairs_Å": {"Li–Li": 3.03, "Li–Mo": 3.09}, "lowest_mixture_of_other_formulas": [{"formula": "LiMoF6", "space_group": "P-1", "share_of_atoms": 0.444, "formation_energy_eV_per_atom": -2.824, "structure_is_by_analogy": true}, {"formula": "LiF", "space_group": "Fm-3m", "share_of_atoms": 0.333, "formation_energy_eV_per_atom": -3.182, "structure_is_from": "the Materials Project"}, {"formula": "MoF3", "space_group": "R-3c", "share_of_atoms": 0.222, "formation_energy_eV_per_atom": -2.795, "structure_is_from": "the Materials Project"}], "energy_above_that_mixture_meV_per_atom": -41}, "measured": ["Measured at an unlisted temperature: a = 4.686 Å and c = 9.191 Å (Baur, Acta Crystallographica B, 1994; COD 2101132). The relaxed volume is 1.5% smaller. In the measured cell, the relaxed fractional coordinates put every atom within 0.06 Å of its measured place.", "Measured: volume 11.21 Å³/atom (diffraction)."], "structure": {"cell": {"a": 4.644, "c": 9.221}, "sites": [["Li", "4e", 0, 0, 0.3356], ["Mo", "2a", 0, 0, 0], ["F", "4f", 0.2971, 0.2971, 0], ["F", "8j", 0.3051, 0.3051, 0.3367]], "relaxed_in": "r²SCAN+U (U = 2.7 eV on Mo)", "before_relaxation": {"source": "a measured one from the Crystallography Open Database", "space_group": "P4_2/mnm", "cell": {"a": 4.686, "c": 9.191}, "sites": [["Li", "4e", 0, 0, 0.337], ["Mo", "2a", 0, 0, 0], ["F", "4f", 0.2909, 0.2909, 0], ["F", "8j", 0.3052, 0.3052, 0.3424]]}}, "notes_on_the_results": {"notes": ["Another state ties with parallel spins, which are shown by convention.", "The lowest orders that were compared lie within 1 meV per magnetic atom of each other, so in this method the crystal would order only below about 10 K, if at all, unless other pairs of spins couple more strongly.", "Through its 6 F, Li shares edges with 1 Li and 1 Mo, and corners with 4 Li (Li–F–Li 129°) and 4 Mo. Through its 6 F, Mo shares edges with 2 Li, and corners with 8 Li.", "The relaxed crystal is itself among the listed phases, one from the Materials Project, and the Materials Project or the COD lists a sample in its space group.", "The magnetic order is undecided, since the lowest states are too close to rank with confidence.", "The gap depends on the order: in r²SCAN+U and on the same k-points, another state, with opposed spins and no net moment, has a gap that is 0.08 eV wider.", "Occupations of the d shells' natural orbitals, out of 1 for each spin, with U = 2.7 eV on Mo: Mo, majority 0.98 × 2, 0.30, 0.29, 0.22 and minority 0.27 × 2, 0.18, 0.14, 0.13.", "The electrons with a U may settle in several states, and this is the lowest that a search found in this cell.", "The band gap is indirect, from Γ to M. Both edges of the gap belong to the majority spin. The least direct gap within one spin lies at M."]}, "run_times": {"relaxation_and_ground_state": ["r²SCAN+U single point, 10 runs: from 9 s (18 atoms, 75 k-points, light settings) to 30 s (36 atoms, 32 k-points, spin-polarised, light settings) on 4 vCPUs (AMD EPYC), summing to 2.5 min.", "r²SCAN+U single point, 3 runs (spin-polarised): from 9 s to 12 s (both of those: 36 atoms, 32 k-points, light settings) on 16 vCPUs (AMD EPYC), summing to 32 s.", "r²SCAN+U search for the lowest filling of the orbitals, 2 runs (18 atoms, spin-polarised, light settings): 9 s (18 k-points) and 52 s (16 k-points) on 4 vCPUs (AMD EPYC).", "r²SCAN+U relaxation (18 atoms, 75 k-points, spin-polarised, 5 steps): 8 s on 16 vCPUs (AMD EPYC).", "r²SCAN+U single point with band energies, 2 runs (18 atoms, 192 k-points, spin-polarised): 14 s (bands at 59 k-points) and 14 s (bands at 12 k-points) on 16 vCPUs (AMD EPYC).", "Together these used 32 vCPU-minutes."]}}